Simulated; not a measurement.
{"formula": "VMnP", "space_group": "Pnma", "property": "orbital make-up of the electronic states", "method": {"name": "r²SCAN, with Löwdin's projections of the states", "program": "our DFT code", "known_error": "In our tests on 61 crystals, our DFT code and VASP agreed within 0.05 eV on a centre and 1 point on a share nine times in ten, but another choice of orbitals often changes a share by 10 to 60% of itself, and typically moves a centre by 0.1 eV, or by 0.3 for an early metal's d and 0.7 for a metal's p."}, "notes": ["Our DFT code projects the states on free atoms' orbitals, made orthogonal by Löwdin's method, and our own script averages over energy, so counts and shares are approximate.", "A shell's centre is the mean energy of the middle 80% of its filled states, over all its element's atoms, and its marks are the means around their 10% and 90% points. Its count includes its share of the bonds, so a formally empty shell has one too.", "Energies are from the Fermi level, and states are counted down to −12 eV, or −17 for V 3d and P 3p. A shell may have gaps between its marks, so its centre is a mean and needn't be a level. Weight in a distant band can pull a mark far out, and the centre too.", "Densities of states are of both spins, and are converged to about 5%, except beside narrow peaks and in dips. Those at the Fermi level are averaged over about 0.1 eV, so beside a steep edge they take in its tail.", "The rest of the states lies in shells that aren't named, such as most elements' outer s, or in no orbital, as between the atoms. Most metals' empty p shells aren't projected on, so their neighbours' counts and shares take in part of that weight.", "The remaining notes are on the crystal's structure and ground state.", "r²SCAN can give a metal moments that are too large, or that the real one lacks, and can choose the wrong order."], "structure": {"cell": {"a": 5.968, "b": 3.367, "c": 7.138}, "sites": [["V", "4c", 0.0355, 0.25, 0.1641], ["Mn", "4c", 0.1417, 0.25, 0.5618], ["P", "4c", 0.2584, 0.25, 0.8649]], "relaxed_in": "r²SCAN", "starting_structure": "a calculated one from the Open Quantum Materials Database"}, "values": {"filled_shells": {"V 3d": {"electrons_per_atom": 4.1, "centre_eV": -2.35, "lower_mark_eV": -5.9, "upper_mark_eV": -0.4}, "Mn 3d": {"electrons_per_atom": 5.9, "centre_eV": -2.53, "lower_mark_eV": -5.4, "upper_mark_eV": -0.8}, "P 3p": {"electrons_per_atom": 3.8, "centre_eV": -5.48, "lower_mark_eV": -7.3, "upper_mark_eV": -3.1}}, "states_at_the_fermi_level_per_eV_per_atom": 0.6, "mean_states_per_eV_per_atom_in_ranges_from_the_fermi_level": {"−1.5 to 0 eV": 0.72, "−0.3 to 0 eV": 0.57, "0 to 0.3 eV": 0.62, "0 to 1.5 eV": 1.06}, "shares_at_the_fermi_level_percent": {"V 3d": 56, "Mn 3d": 35, "P 3p": 4, "the rest": 5}, "states_at_the_fermi_level_per_eV_per_atom_of_its_element": {"V 3d": 1.01, "Mn 3d": 0.63, "P 3p": 0.069}}, "ground_state": {"method": "r²SCAN", "program": "our DFT code", "energy_above_hull_meV_per_atom": 0, "magnetic_order": "antiferromagnetic"}, "notes_on_the_results": {"notes": ["Within 1.5 eV of the Fermi level the density of states, per eV and atom and averaged over about 0.1 eV, is highest (1.44) at +1.00 eV. Within 1.5 eV of the Fermi level it is lowest (0.53) at −0.30 eV."]}, "run_times": {"this_property": ["Our DFT code, r²SCAN single point with density of states (12 atoms, 330 k-points, 1,980-point k-mesh for the density of states, spin-polarised): 92 s on 16 vCPUs (AMD EPYC)."]}}